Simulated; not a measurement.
{"formula": "YbCdSn", "space_group": "P-62m", "property": "phonon spectrum", "method": {"name": "harmonic phonons by finite displacements in r²SCAN", "program": "The DFT code for the forces and phonopy 4.13 for the interpolation, with our own scripts for the force constants and sums", "known_error": "In our tests on crystals that r²SCAN makes metals without moments, the entropy at 298 K was typically 2% from the measured one and at worst 13% too low (13 crystals), the highest optical frequency at Γ, without any longitudinal shift, typically 4% and at worst 14% (14), and the zone's boundary wasn't tested."}, "notes": ["The force constants are from frozen waves at 6 distinct wavevectors, on a superlattice that is at least 15 Å across.", "The electrons are smeared by 0.15 eV, which weakens any anomaly that comes from the Fermi surface.", "The sums over the modes are given whether or not the crystal survives to each temperature, and leave out anharmonicity, thermal expansion and the electrons' part.", "The k-points can move a metal's low modes far: in our tests a denser mesh raised one by half in one metal, and made a large imaginary one real in another.", "An instability that the Fermi surface causes between the calculated wavevectors could be missed, as could a weak one to a uniform strain.", "The Debye temperature is that of a Debye spectrum with the same mean frequency, and can lie far from the usual one, which rests on the sound waves.", "The dispersion's lines are in the reciprocal axes of the conventional cell, and run from Γ up to the wave that doubles the primitive cell. A point with * is interpolated, which is least sure for the lowest branches, and can make a real mode imaginary.", "The values leave out spin–orbit coupling.", "The remaining notes are on the crystal's structure and ground state.", "r²SCAN binds trivalent Yb too weakly, by about 0.6 eV for each Yb atom beyond its usual error, and divalent YbCl₂ by 0.4, in our tests against measurement. It also puts Yb's filled 4f levels too high, which narrows the gap of a compound of divalent Yb or closes it."], "caution": "Some of these results are doubtful; see the notes after them.", "structure": {"cell": {"a": 7.598, "c": 4.629}, "sites": [["Yb", "3f", 0.4238, 0, 0], ["Cd", "3g", 0.7497, 0, 0.5], ["Sn", "1a", 0, 0, 0], ["Sn", "2d", "1/3", "2/3", 0.5]], "relaxed_in": "r²SCAN", "starting_structure": "a calculated one from the Materials Project"}, "values": {"has_imaginary_modes": false, "highest_frequency_cm-1": 158, "optical_frequencies_at_gamma_cm-1": [51, 59, 59, 62, 70, 70, 72, 72, 81, 81, 81, 83, 83, 103, 104, 118, 118, 118, 121, 133, 143, 143, 148, 148], "frequencies_at_zone_boundary_cm-1": {"L": [29, 48, 49, 54, 60, 61, 62, 67, 68, 71, 72, 74, 77, 77, 79, 102, 103, 107, 117, 121, 124, 126, 133, 142, 143, 147, 157], "M": [35, 43, 43, 45, 50, 59, 64, 68, 71, 75, 76, 77, 78, 81, 82, 83, 86, 107, 111, 116, 121, 127, 133, 145, 145, 147, 150], "A": [48, 48, 60, 60, 63, 63, 67, 67, 70, 70, 70, 73, 73, 79, 79, 89, 91, 93, 118, 124, 124, 126, 139, 139, 152, 152, 155]}, "dispersion_cm-1": {"(ζ, 0, 0)": {"ζ = 0": [0, 0, 0, 51, 59, 59, 62, 70, 70, 72, 72, 81, 81, 81, 83, 83, 103, 104, 118, 118, 118, 121, 133, 143, 143, 148, 148], "ζ = 1/4*": [22, 25, 39, 52, 53, 55, 62, 68, 71, 72, 74, 79, 80, 81, 82, 83, 100, 107, 110, 118, 119, 125, 133, 144, 146, 147, 148], "ζ = 1/2": [35, 43, 43, 45, 50, 59, 64, 68, 71, 75, 76, 77, 78, 81, 82, 83, 86, 107, 111, 116, 121, 127, 133, 145, 145, 147, 150]}, "(ζ, ζ, 0)": {"ζ = 0": [0, 0, 0, 51, 59, 59, 62, 70, 70, 72, 72, 81, 81, 81, 83, 83, 103, 104, 118, 118, 118, 121, 133, 143, 143, 148, 148], "ζ = 1/3*": [42, 42, 43, 46, 52, 52, 68, 68, 73, 76, 77, 78, 78, 80, 80, 89, 89, 94, 114, 114, 126, 126, 133, 144, 146, 146, 150], "ζ = 1/2": [35, 43, 43, 45, 50, 59, 64, 68, 71, 75, 76, 77, 78, 81, 82, 83, 86, 107, 111, 116, 121, 127, 133, 145, 145, 147, 150]}, "(0, 0, ζ)": {"ζ = 0": [0, 0, 0, 51, 59, 59, 62, 70, 70, 72, 72, 81, 81, 81, 83, 83, 103, 104, 118, 118, 118, 121, 133, 143, 143, 148, 148], "ζ = 1/4": [35, 35, 51, 58, 58, 64, 67, 67, 68, 70, 70, 75, 77, 77, 85, 85, 95, 104, 118, 121, 121, 126, 141, 141, 147, 150, 150], "ζ = 1/2": [48, 48, 60, 60, 63, 63, 67, 67, 70, 70, 70, 73, 73, 79, 79, 89, 91, 93, 118, 124, 124, 126, 139, 139, 152, 152, 155]}}, "density_of_states": {"bin_width_cm-1": 10, "percent_of_modes": [0, 0, 1, 4, 7, 9, 11, 21, 7, 4, 5, 6, 8, 4, 12, 3]}, "mean_frequency_cm-1": 91, "mean_frequency_by_element_cm-1": {"Yb": 73, "Cd": 88, "Sn": 111}, "debye_temperature_of_the_mean_frequency_K": 174, "widest_gap_cm-1": 0, "zero_point_energy_meV_per_atom": 16.9, "vibrational_free_energy_meV_per_atom": {"50 K": 15, "100 K": 7, "200 K": -25, "298 K": -69, "600 K": -249, "1000 K": -548}, "vibrational_entropy_J_per_K_mol_atoms": {"50 K": 9.4, "100 K": 22.3, "200 K": 38.1, "298 K": 47.8, "600 K": 65.1, "1000 K": 77.8}, "isochoric_heat_capacity_J_per_K_mol_atoms": {"50 K": 14.8, "100 K": 21.4, "200 K": 24.0, "298 K": 24.5, "600 K": 24.8, "1000 K": 24.9}, "isochoric_specific_heat_at_298_K_J_per_g_K": 0.182, "mean_on_site_force_constant_N_per_m": {"Yb": 60, "Cd": 58, "Sn": 96}, "rms_displacement_along_one_axis_at_298_K_Å": {"Yb": 0.106, "Cd": 0.118, "Sn": 0.099}, "rms_displacement_along_one_axis_at_0_K_Å": {"Yb": 0.039, "Cd": 0.045, "Sn": 0.039}, "rms_displacement_by_axis_at_298_K_Å": {"Yb": {"c": 0.101, "perpendicular to c": 0.108}, "Cd": {"c": 0.128, "perpendicular to c": 0.113}, "Sn": {"c": 0.095, "perpendicular to c": 0.101}}}, "ground_state": {"method": "r²SCAN", "program": "dft", "energy_above_hull_meV_per_atom": 0, "magnetic_order": "none"}, "notes_on_the_results": {"notes": ["The zone's boundary is listed only where a wave doubles the cell. The softest mode there has 43% of its kinetic energy on Yb, 31% on Cd and 26% on Sn. Sn moves furthest.", "The spectrum has no gap wider than 6 cm⁻¹.", "It's calculated as a metal, without LO–TO splitting, so if the real crystal has a gap, the top of each band of modes may be too low.", "The remaining notes are on the crystal's structure and ground state.", "The ground state's bands, in r²SCAN, touch or overlap only slightly, and that functional can close a real gap.", "Spin–orbit coupling takes the ground state's density of states at the Fermi level from 0.17 to 0.51 per eV per atom. So large a change may come from a sharp peak, and is then unreliable."]}, "run_times": {"this_property": ["r²SCAN single point (9 atoms, 576 k-points): 88 s on 4 vCPUs (Intel Xeon).", "r²SCAN single point, 39 runs: from 38 s (9 atoms, 576 k-points) to 11 min (36 atoms, 144 k-points) on 16 vCPUs, summing to 2.0 h.", "phonopy, phonon spectrum and thermal properties from given force constants (9 atoms): 2 s on 4 vCPUs (Intel Xeon).", "phonopy, phonon density of states from given force constants (9 atoms): 1 s on 4 vCPUs (Intel Xeon).", "phonopy, phonon dispersion from given force constants (9 atoms): 2 s on 4 vCPUs (Intel Xeon).", "Together these used 32 vCPU-hours."]}}